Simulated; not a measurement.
{"material": "In₀.₁₂₅Al₀.₈₇₅As/Si₀.₁₂₅Ge₀.₈₇₅ on Ge(110)", "family": "junctions between semiconductors of different families", "design": {"substrate": "Ge", "face": "110", "first": "In0.125Al0.875As", "second": "Si0.125Ge0.875"}, "junction": "In₀.₁₂₅Al₀.₈₇₅As/Si₀.₁₂₅Ge₀.₈₇₅ on Ge(110)", "substrate": "Ge", "face": "110", "method": "VASP. Each layer is strained to the substrate's lattice and relaxed in r²SCAN+rVV10. Its band edges are HSE06's, plus the shift that spin–orbit coupling gives the valence edge in r²SCAN. A superlattice of the two, relaxed in r²SCAN, lines them up. An alloy's conduction edge is the centre of its lowest unfolded valley. Its valence edge comes from the centre of its cell's three top levels, split again by the standard three-band formula, with its parents' calculated splitting under this strain and the cell's own strength of spin–orbit coupling.", "check_against_measurements": {"summary": "Against 14 measured junctions between families, the barrier for holes missed by 0.38 eV on average and by up to 0.75. Ten have germanium or its tin alloy as one side, six of them from one laboratory, and all ten steps came out too large in size. Only two join a III–V to a II–VI, and both came out about 0.2 eV too small. The other two, with silicon and copper chloride, came out 0.6 eV too small, and silicon-rich layers were left out of these rules after that was seen. Ten were measured on (001), where the offset depends on the interface's make-up, and all were calculated on (110). Barriers for electrons missed by 0.34 on average, their changes were no better than predicting none, and the gaps weren't scored.", "properties": {"barrier for holes": {"bar": "missed, with values 0.38 eV off on average against a bar of 0.34, though its error in a change is 0.17 where predicting no change has 0.49", "least_change_taken_as_resolved": "0.65 eV"}}, "failed": {"barrier for electrons": "an error in a change of 0.34 eV, against a bar of 0.17 and 0.33 for predicting no change"}}, "limits": "The atoms are at rest and the interfaces abrupt. Each layer is taken as coherent and uniform, whether or not it could be grown so. This method's gaps are mostly too small, by up to about 0.3 eV in cubic III–V compounds, 0.5 in cubic II–VI ones and 0.9 in ZnO, so it can close a narrow gap that is really open. Real interfaces between families mix and dope each other, which is left out. Against the centre of the top levels in cells of 256 atoms, in r²SCAN without spin–orbit coupling, an alloy's valence edge was mostly within 0.04 eV, but up to 0.12 too low in alloys of very unlike anions, whose highest, partly localised level lay up to 0.18 above it. The small cell also mixes the valleys, so the conduction edge can lie 0.3 eV above the cell's lowest level, and is then uncertain by about 0.1.", "definition": "A barrier is the step in energy that a carrier meets in passing from the first layer into the second, as the mean of the superlattice's two interfaces. For electrons it is the second layer's conduction edge less the first's, and for holes the first layer's valence edge less the second's.", "barriers_eV": {"HSE06": {"electrons": -0.061, "holes": -0.993}, "HSE06 with spin–orbit coupling": {"electrons": -0.061, "holes": -0.982}}, "alignment_as_calculated": "of type I, with both carriers in the second layer, though its smaller barrier is near enough to zero for the method's error to change the type", "first_layer": {"material": "In0.125Al0.875As", "cell": "one special quasirandom structure of 32 atoms", "unstrained_a_by_Vegards_law_A": 5.718, "mean_strain_in_plane_percent": -1.19, "strain_along_growth_axis_percent": 0.71, "mean_tensile_stress_in_plane_GPa": -1.8, "mean_bond_lengths_A": {"Al–As": 2.446, "In–As": 2.584}, "band_gap_eV": {"HSE06": 1.892, "HSE06 with spin–orbit coupling": 1.811}, "HSE06_valleys_above_conduction_edge_eV": {"X": [0.09, 0.11, 0.0], "Δ": [0.23, 0.23, 0.14], "Γ": [0.65], "L": [0.85, 0.85, 0.67, 0.67]}, "splitting_of_top_two_valence_bands_from_its_parents_under_this_strain_eV": 0.089, "small_cells_own_highest_level_above_the_valence_edge_eV": 0.0, "structure_before_relaxing": {"cell_A": [[7.99, 0.0, 0.0], [0.0, 11.3, 0.0], [0.0, 0.0, 8.145]], "symbols": ["In", "As", "Al", "As", "Al", "As", "In", "As", "Al", "As", "Al", "As", "Al", "As", "Al", "As", "Al", "As", "Al", "As", "Al", "As", "Al", "As", "Al", "As", "Al", "As", "Al", "As", "Al", "As"], "positions_A": [[0.0, 0.0, 1.018], [0.0, 1.412, 3.054], [1.998, 2.825, 3.054], [1.998, 4.238, 1.018], [0.0, 0.0, 5.09], [0.0, 1.412, 7.127], [1.998, 2.825, 7.127], [1.998, 4.238, 5.09], [0.0, 5.65, 1.018], [0.0, 7.062, 3.054], [1.998, 8.475, 3.054], [1.998, 9.888, 1.018], [0.0, 5.65, 5.09], [0.0, 7.062, 7.127], [1.998, 8.475, 7.127], [1.998, 9.888, 5.09], [3.995, 0.0, 1.018], [3.995, 1.412, 3.054], [5.993, 2.825, 3.054], [5.993, 4.238, 1.018], [3.995, 0.0, 5.09], [3.995, 1.412, 7.127], [5.993, 2.825, 7.127], [5.993, 4.238, 5.09], [3.995, 5.65, 1.018], [3.995, 7.062, 3.054], [5.993, 8.475, 3.054], [5.993, 9.888, 1.018], [3.995, 5.65, 5.09], [3.995, 7.062, 7.127], [5.993, 8.475, 7.127], [5.993, 9.888, 5.09]]}, "structure_after_relaxing": {"cell_A": [[7.99, 0.0, 0.0], [0.0, 11.3, 0.0], [0.0, 0.0, 8.144]], "symbols": ["In", "As", "Al", "As", "Al", "As", "In", "As", "Al", "As", "Al", "As", "Al", "As", "Al", "As", "Al", "As", "Al", "As", "Al", "As", "Al", "As", "Al", "As", "Al", "As", "Al", "As", "Al", "As"], "positions_A": [[-0.012, -0.008, 1.038], [0.001, 1.491, 3.156], [2.017, 2.854, 3.068], [1.998, 4.316, 1.118], [-0.012, -0.019, 5.072], [-0.095, 1.406, 7.026], [2.02, 2.865, 7.113], [2.005, 4.341, 4.989], [-0.018, 5.681, 1.032], [-0.011, 7.077, 3.053], [2.011, 8.461, 3.069], [2.092, 9.792, 1.018], [-0.021, 5.685, 5.076], [-0.0, 7.053, 7.125], [2.01, 8.459, 7.11], [1.998, 9.876, 5.089], [4.008, -0.018, 1.035], [3.996, 1.402, 3.054], [5.975, 2.856, 3.068], [5.992, 4.229, 1.018], [4.008, -0.017, 5.075], [4.092, 1.316, 7.129], [5.972, 2.856, 7.112], [5.979, 4.252, 5.091], [4.013, 5.678, 1.033], [4.008, 7.055, 3.065], [5.981, 8.463, 3.068], [5.897, 9.771, 1.024], [4.012, 5.684, 5.077], [3.994, 7.031, 7.117], [5.98, 8.455, 7.108], [5.993, 9.855, 5.078]]}}, "second_layer": {"material": "Si0.125Ge0.875", "cell": "one special quasirandom structure of 32 atoms", "unstrained_a_by_Vegards_law_A": 5.623, "mean_strain_in_plane_percent": 0.48, "strain_along_growth_axis_percent": -0.28, "mean_tensile_stress_in_plane_GPa": 0.9, "mean_bond_lengths_A": {"Ge–Ge": 2.45, "Si–Ge": 2.412, "Si–Si": 2.372}, "band_gap_eV": {"HSE06": 0.837, "HSE06 with spin–orbit coupling": 0.767}, "HSE06_valleys_above_conduction_edge_eV": {"L": [0.02, 0.0, 0.09, 0.09], "Δ": [0.16, 0.16, 0.18], "X": [0.32, 0.29, 0.28], "Γ": [0.31]}, "splitting_of_top_two_valence_bands_from_its_parents_under_this_strain_eV": 0.04, "small_cells_own_highest_level_above_the_valence_edge_eV": 0.006, "structure_before_relaxing": {"cell_A": [[7.99, 0.0, 0.0], [0.0, 11.3, 0.0], [0.0, 0.0, 7.929]], "symbols": ["Si", "Si", "Ge", "Ge", "Ge", "Ge", "Ge", "Si", "Ge", "Ge", "Ge", "Ge", "Ge", "Ge", "Ge", "Si", "Ge", "Ge", "Ge", "Ge", "Ge", "Ge", "Ge", "Ge", "Ge", "Ge", "Ge", "Ge", "Ge", "Ge", "Ge", "Ge"], "positions_A": [[0.0, 0.0, 0.991], [0.0, 1.412, 2.973], [1.998, 2.825, 2.973], [1.998, 4.238, 0.991], [0.0, 0.0, 4.956], [0.0, 1.412, 6.938], [1.998, 2.825, 6.938], [1.998, 4.238, 4.956], [0.0, 5.65, 0.991], [0.0, 7.062, 2.973], [1.998, 8.475, 2.973], [1.998, 9.888, 0.991], [0.0, 5.65, 4.956], [0.0, 7.062, 6.938], [1.998, 8.475, 6.938], [1.998, 9.888, 4.956], [3.995, 0.0, 0.991], [3.995, 1.412, 2.973], [5.993, 2.825, 2.973], [5.993, 4.238, 0.991], [3.995, 0.0, 4.956], [3.995, 1.412, 6.938], [5.993, 2.825, 6.938], [5.993, 4.238, 4.956], [3.995, 5.65, 0.991], [3.995, 7.062, 2.973], [5.993, 8.475, 2.973], [5.993, 9.888, 0.991], [3.995, 5.65, 4.956], [3.995, 7.062, 6.938], [5.993, 8.475, 6.938], [5.993, 9.888, 4.956]]}, "structure_after_relaxing": {"cell_A": [[7.99, 0.0, 0.0], [0.0, 11.3, 0.0], [0.0, 0.0, 7.93]], "symbols": ["Si", "Si", "Ge", "Ge", "Ge", "Ge", "Ge", "Si", "Ge", "Ge", "Ge", "Ge", "Ge", "Ge", "Ge", "Si", "Ge", "Ge", "Ge", "Ge", "Ge", "Ge", "Ge", "Ge", "Ge", "Ge", "Ge", "Ge", "Ge", "Ge", "Ge", "Ge"], "positions_A": [[0.005, 0.026, 1.017], [0.008, 1.393, 2.956], [1.965, 2.816, 2.996], [1.993, 4.234, 0.995], [0.028, -0.003, 4.929], [0.009, 1.393, 6.957], [1.991, 2.84, 6.915], [1.989, 4.227, 4.951], [0.005, 5.654, 0.991], [0.009, 7.066, 2.982], [1.994, 8.502, 2.997], [1.966, 9.92, 0.996], [0.028, 5.624, 4.956], [0.009, 7.066, 6.93], [1.989, 8.508, 6.917], [1.993, 9.896, 4.952], [3.99, 0.004, 0.992], [3.986, 1.416, 2.982], [6.024, 2.786, 2.974], [5.997, 4.233, 0.995], [3.967, -0.025, 4.956], [3.985, 1.416, 6.931], [5.997, 2.809, 6.938], [6.002, 4.227, 4.952], [3.99, 5.648, 0.995], [3.986, 7.071, 2.978], [5.997, 8.472, 2.975], [6.024, 9.919, 0.996], [3.968, 5.618, 4.952], [3.986, 7.072, 6.934], [6.002, 8.478, 6.939], [5.997, 9.896, 4.953]]}}, "superlattice_before_relaxing": {"cell_A": [[7.99, 0.0, 0.0], [0.0, 11.3, 0.0], [0.0, 0.0, 32.148]], "symbols": ["In", "As", "Al", "As", "Al", "As", "In", "As", "Al", "As", "Al", "As", "Al", "As", "Al", "As", "Al", "As", "Al", "As", "Al", "As", "Al", "As", "Al", "As", "Al", "As", "Al", "As", "Al", "As", "In", "As", "Al", "As", "Al", "As", "In", "As", "Al", "As", "Al", "As", "Al", "As", "Al", "As", "Al", "As", "Al", "As", "Al", "As", "Al", "As", "Al", "As", "Al", "As", "Al", "As", "Al", "As", "Si", "Si", "Ge", "Ge", "Ge", "Ge", "Ge", "Si", "Ge", "Ge", "Ge", "Ge", "Ge", "Ge", "Ge", "Si", "Ge", "Ge", "Ge", "Ge", "Ge", "Ge", "Ge", "Ge", "Ge", "Ge", "Ge", "Ge", "Ge", "Ge", "Ge", "Ge", "Si", "Si", "Ge", "Ge", "Ge", "Ge", "Ge", "Si", "Ge", "Ge", "Ge", "Ge", "Ge", "Ge", "Ge", "Si", "Ge", "Ge", "Ge", "Ge", "Ge", "Ge", "Ge", "Ge", "Ge", "Ge", "Ge", "Ge", "Ge", "Ge", "Ge", "Ge"], "positions_A": [[7.978, 11.292, 1.038], [0.001, 1.491, 3.156], [2.017, 2.854, 3.068], [1.998, 4.316, 1.118], [7.978, 11.281, 5.072], [7.896, 1.406, 7.026], [2.02, 2.865, 7.113], [2.005, 4.341, 4.989], [7.972, 5.681, 1.032], [7.979, 7.077, 3.053], [2.011, 8.461, 3.069], [2.092, 9.792, 1.018], [7.97, 5.685, 5.076], [7.99, 7.053, 7.125], [2.01, 8.459, 7.11], [1.998, 9.876, 5.089], [4.008, 11.282, 1.035], [3.996, 1.402, 3.054], [5.975, 2.856, 3.068], [5.992, 4.229, 1.018], [4.008, 11.283, 5.075], [4.092, 1.316, 7.129], [5.972, 2.856, 7.112], [5.979, 4.252, 5.091], [4.013, 5.678, 1.033], [4.008, 7.055, 3.065], [5.981, 8.463, 3.068], [5.897, 9.771, 1.024], [4.012, 5.684, 5.077], [3.994, 7.031, 7.117], [5.98, 8.455, 7.108], [5.993, 9.855, 5.078], [7.978, 11.292, 9.182], [0.001, 1.491, 11.3], [2.017, 2.854, 11.212], [1.998, 4.316, 9.261], [7.978, 11.281, 13.216], [7.896, 1.406, 15.17], [2.02, 2.865, 15.257], [2.005, 4.341, 13.133], [7.972, 5.681, 9.175], [7.979, 7.077, 11.197], [2.011, 8.461, 11.213], [2.092, 9.792, 9.162], [7.97, 5.685, 13.22], [7.99, 7.053, 15.269], [2.01, 8.459, 15.254], [1.998, 9.876, 13.233], [4.008, 11.282, 9.179], [3.996, 1.402, 11.198], [5.975, 2.856, 11.212], [5.992, 4.229, 9.162], [4.008, 11.283, 13.219], [4.092, 1.316, 15.272], [5.972, 2.856, 15.256], [5.979, 4.252, 13.235], [4.013, 5.678, 9.177], [4.008, 7.055, 11.209], [5.981, 8.463, 11.212], [5.897, 9.771, 9.168], [4.012, 5.684, 13.221], [3.994, 7.031, 15.261], [5.98, 8.455, 15.252], [5.993, 9.855, 13.222], [0.005, 0.026, 17.305], [0.008, 1.393, 19.244], [1.965, 2.816, 19.284], [1.993, 4.234, 17.283], [0.028, 11.297, 21.217], [0.009, 1.393, 23.245], [1.991, 2.84, 23.203], [1.989, 4.227, 21.239], [0.005, 5.654, 17.279], [0.009, 7.066, 19.27], [1.994, 8.502, 19.285], [1.966, 9.92, 17.284], [0.028, 5.624, 21.244], [0.009, 7.066, 23.218], [1.989, 8.508, 23.204], [1.993, 9.896, 21.24], [3.99, 0.004, 17.28], [3.986, 1.416, 19.269], [6.024, 2.786, 19.262], [5.997, 4.233, 17.283], [3.967, 11.275, 21.244], [3.985, 1.416, 23.219], [5.997, 2.809, 23.226], [6.002, 4.227, 21.24], [3.99, 5.648, 17.283], [3.986, 7.071, 19.266], [5.997, 8.472, 19.263], [6.024, 9.919, 17.284], [3.968, 5.618, 21.24], [3.986, 7.072, 23.222], [6.002, 8.478, 23.227], [5.997, 9.896, 21.241], [0.005, 0.026, 25.235], [0.008, 1.393, 27.174], [1.965, 2.816, 27.214], [1.993, 4.234, 25.213], [0.028, 11.297, 29.147], [0.009, 1.393, 31.175], [1.991, 2.84, 31.133], [1.989, 4.227, 29.169], [0.005, 5.654, 25.209], [0.009, 7.066, 27.2], [1.994, 8.502, 27.215], [1.966, 9.92, 25.214], [0.028, 5.624, 29.174], [0.009, 7.066, 31.148], [1.989, 8.508, 31.134], [1.993, 9.896, 29.17], [3.99, 0.004, 25.21], [3.986, 1.416, 27.199], [6.024, 2.786, 27.192], [5.997, 4.233, 25.213], [3.967, 11.275, 29.174], [3.985, 1.416, 31.149], [5.997, 2.809, 31.156], [6.002, 4.227, 29.17], [3.99, 5.648, 25.213], [3.986, 7.071, 27.196], [5.997, 8.472, 27.193], [6.024, 9.919, 25.214], [3.968, 5.618, 29.17], [3.986, 7.072, 31.152], [6.002, 8.478, 31.157], [5.997, 9.896, 29.171]]}, "superlattice_after_relaxing": {"cell_A": [[7.99, 0.0, 0.0], [0.0, 11.3, 0.0], [0.0, 0.0, 32.148]], "symbols": ["In", "As", "Al", "As", "Al", "As", "In", "As", "Al", "As", "Al", "As", "Al", "As", "Al", "As", "Al", "As", "Al", "As", "Al", "As", "Al", "As", "Al", "As", "Al", "As", "Al", "As", "Al", "As", "In", "As", "Al", "As", "Al", "As", "In", "As", "Al", "As", "Al", "As", "Al", "As", "Al", "As", "Al", "As", "Al", "As", "Al", "As", "Al", "As", "Al", "As", "Al", "As", "Al", "As", "Al", "As", "Si", "Si", "Ge", "Ge", "Ge", "Ge", "Ge", "Si", "Ge", "Ge", "Ge", "Ge", "Ge", "Ge", "Ge", "Si", "Ge", "Ge", "Ge", "Ge", "Ge", "Ge", "Ge", "Ge", "Ge", "Ge", "Ge", "Ge", "Ge", "Ge", "Ge", "Ge", "Si", "Si", "Ge", "Ge", "Ge", "Ge", "Ge", "Si", "Ge", "Ge", "Ge", "Ge", "Ge", "Ge", "Ge", "Si", "Ge", "Ge", "Ge", "Ge", "Ge", "Ge", "Ge", "Ge", "Ge", "Ge", "Ge", "Ge", "Ge", "Ge", "Ge", "Ge"], "positions_A": [[7.996, 11.304, 0.992], [-0.001, 1.394, 3.194], [2.012, 2.746, 3.047], [1.997, 4.173, 1.039], [7.976, 11.182, 5.098], [7.896, 1.306, 7.055], [2.02, 2.774, 7.084], [2.006, 4.257, 4.956], [7.994, 5.608, 1.052], [7.982, 6.981, 3.084], [2.01, 8.36, 3.083], [2.082, 9.752, 1.066], [7.97, 5.595, 5.097], [7.992, 6.963, 7.137], [2.009, 8.368, 7.111], [1.999, 9.784, 5.094], [3.988, 11.263, 1.053], [3.998, 1.314, 3.109], [5.979, 2.755, 3.097], [5.993, 4.176, 1.071], [4.01, 11.184, 5.103], [4.093, 1.227, 7.138], [5.976, 2.76, 7.115], [5.98, 4.167, 5.104], [3.992, 5.608, 1.038], [4.005, 6.959, 3.086], [5.981, 8.37, 3.055], [5.908, 9.765, 1.049], [4.012, 5.596, 5.098], [3.993, 6.941, 7.135], [5.981, 8.361, 7.105], [5.992, 9.755, 5.074], [7.98, 11.209, 9.228], [0.001, 1.414, 11.356], [2.019, 2.771, 11.203], [1.996, 4.216, 9.242], [7.98, 11.178, 13.26], [7.905, 1.247, 15.296], [1.996, 2.807, 15.293], [2.006, 4.24, 13.13], [7.974, 5.584, 9.174], [7.981, 6.984, 11.187], [2.014, 8.36, 11.19], [2.092, 9.705, 9.156], [7.975, 5.583, 13.198], [7.989, 7.015, 15.208], [1.986, 8.458, 15.254], [2.0, 9.788, 13.185], [4.008, 11.192, 9.18], [3.997, 1.322, 11.186], [5.975, 2.771, 11.199], [5.994, 4.137, 9.154], [4.008, 11.185, 13.186], [4.081, 1.271, 15.201], [5.995, 2.774, 15.247], [5.987, 4.156, 13.217], [4.011, 5.579, 9.185], [4.008, 6.952, 11.22], [5.98, 8.362, 11.186], [5.898, 9.684, 9.157], [4.012, 5.593, 13.246], [3.997, 7.04, 15.247], [6.005, 8.462, 15.256], [5.993, 9.769, 13.174], [-0.01, 0.043, 17.347], [0.006, 1.492, 19.225], [1.963, 2.914, 19.315], [1.992, 4.349, 17.344], [0.03, 11.395, 21.198], [0.01, 1.49, 23.224], [1.992, 2.935, 23.225], [1.989, 4.312, 21.265], [-0.023, 5.713, 17.305], [0.002, 7.178, 19.263], [1.992, 8.608, 19.278], [1.951, 9.95, 17.229], [0.029, 5.71, 21.226], [0.008, 7.156, 23.205], [1.988, 8.602, 23.204], [1.992, 9.99, 21.239], [4.006, -0.002, 17.301], [3.987, 1.515, 19.23], [6.025, 2.888, 19.249], [5.995, 4.26, 17.218], [3.964, 11.374, 21.22], [3.984, 1.51, 23.208], [5.997, 2.905, 23.227], [5.999, 4.316, 21.235], [4.015, 5.706, 17.323], [3.991, 7.185, 19.263], [5.995, 8.576, 19.286], [6.04, 9.924, 17.256], [3.964, 5.705, 21.222], [3.985, 7.162, 23.205], [6.0, 8.572, 23.233], [5.997, 10.0, 21.254], [0.005, 0.12, 25.203], [0.008, 1.476, 27.135], [1.963, 2.899, 27.225], [1.994, 4.329, 25.231], [0.028, 11.393, 29.102], [0.015, 1.532, 31.071], [2.024, 2.909, 31.075], [1.998, 4.345, 29.155], [0.004, 5.75, 25.207], [0.007, 7.16, 27.204], [1.989, 8.602, 27.229], [1.963, 10.014, 25.218], [0.028, 5.73, 29.186], [0.013, 7.084, 31.223], [2.009, 8.501, 31.098], [1.996, 9.995, 29.195], [3.991, 0.095, 25.202], [3.987, 1.501, 27.2], [6.027, 2.871, 27.203], [5.996, 4.326, 25.222], [3.968, 11.378, 29.19], [3.98, 1.441, 31.221], [5.968, 2.87, 31.118], [5.991, 4.342, 29.169], [3.99, 5.745, 25.202], [3.986, 7.182, 27.175], [6.0, 8.574, 27.209], [6.027, 10.013, 25.222], [3.966, 5.725, 29.13], [3.981, 7.052, 31.178], [5.981, 8.462, 31.116], [5.995, 9.994, 29.201]]}, "run_times": ["r²SCAN+rVV10 relaxation of a strained layer in VASP, 2 runs (32 atoms): 1,063 to 2,198 s each on 16 vCPUs (AMD EPYC, Intel Xeon).", "r²SCAN and HSE06 levels of a strained layer in VASP, 2 runs (32 atoms): 666 to 4,660 s each on 16 vCPUs (AMD EPYC).", "r²SCAN levels of a strained layer, without and with spin–orbit coupling, in VASP, 2 runs (32 atoms): 310 to 1,088 s each on 16 vCPUs (AMD EPYC).", "r²SCAN relaxation of the superlattice in VASP (128 atoms): 1,643 s on 60 vCPUs (AMD EPYC)."]}